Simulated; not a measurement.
{"fragment": "PCH3", "formula": "PCH3", "face": "Cu(111)", "about": "Part of a network of reactions for the thermal atomic layer deposition of Cu on itself. The slab was cut from the crystal at rev-vdW-DF2's lattice (a = 3.608 Å), and is 6.2 Å thick, with its lowest 50% of atoms held. In rev-vdW-DF2's tests of this slab with Cl, CO and an adatom, a finer k-mesh than the energies' moved an energy of adsorption by up to 0.02 eV (1.4%), a wider cell (where the site was the same) by 0.03 eV (2.2%), and more held layers by 0.04 eV (3.0%), where the percentages are of those energies' mean size.", "method": "Plane-wave PAW DFT. rev-vdW-DF2 made the structures and vibrations, from starts that learned potentials proposed, and r²SCAN+rVV10, optB88-vdW and RPBE are single points on those structures. optB88-vdW is close kin to rev-vdW-DF2, so their agreement shows little, and RPBE has no dispersion, so it binds large fragments too weakly. A star marks what is adsorbed. Each fragment is alone in its cell on a clean face, where a film that grows is crowded and rough. Energies are electronic, with no zero-point energy unless they say so. The slab is Cu64, with its lowest 32 atoms held, in a cell of 0.90 nm² by 22.5 Å, with a dipole correction. Its k-mesh is 2×2 shifted for structures and 4×4 shifted for energies, which are extrapolated from a Gaussian smearing of 0.2 eV. Each energy had a search for lower electronic states. rev-vdW-DF2's also tested for a magnet, and the other methods have spin only where it found one. Free molecules and solids were relaxed in rev-vdW-DF2 too, in cells and meshes of their own, and each method has one cutoff for them and the slab. Atoms count as bonded within 1.22 times the sum of their covalent radii plus 0.1 Å, and hollows of different stacking aren't told apart. Wavenumbers are with the slab held still, so by the reduced mass the stretch of a bond to one of its atoms is too low, by up to about half where that atom is much the lighter.", "search": "The learned potential PET-MAD relaxed 40 starts, which were made by docking it at random sites. It then tried 16 changes to the lowest. Another learned potential relaxed 96 more starts. DFT relaxed 3 of the proposed structures.", "known_errors": ["Against 9 binding energies of H, O and small molecules on Ru, Rh and Ir, derived from measurements, the mean absolute error was 0.33 eV (29% of the mean size) in rev-vdW-DF2, 0.49 (43%) in r²SCAN+rVV10, 0.33 (29%) in optB88-vdW and 0.29 (25%) in RPBE. In rev-vdW-DF2, all of them were too strong. RPBE's error is mostly that of NH₃ and two alkanes, which it binds too weakly or not at all. In rev-vdW-DF2, 7 differences between them of over 0.2 eV (0.61 on average) were 25% off, and 100% had the right sign. So rev-vdW-DF2 missed our pass mark (0.2 eV and 25%, with differences under 50% off and 85% right in sign). Trends between faces are barely tested. No measured case had a halogen, a precursor or a large ligand, or was on Mo or a compound.", "A random 75 early fragments were searched again, about three times as hard and from another seed. In rev-vdW-DF2 that found a state over 0.1 eV lower (3% of a mean formation energy) in 6 of them, by at most 0.8 eV. The larger ones among them had had about 50 to 65 starts on PET-MAD, where later ones have 112."], "formation_energy_eV": {"reaction": "CH4(g) + PH3(g) → PCH3* + 2 H2(g)", "rev-vdW-DF2": -0.31, "r²SCAN+rVV10": -0.54, "optB88-vdW": -0.25, "RPBE": 0.36, "range": "0.90 eV, 247% of their mean size (0.29 eV without RPBE)", "signs": "differ, but only by RPBE's"}, "in_rev-vdW-DF2": {"bonded": "P to 3 Cu", "bonds_to_the_slab_Å": {"P5–Cu(s)": [2.2, 2.2, 2.2]}, "own_bonds_Å": {"C1–H2": 1.1, "C1–H3": 1.1, "C1–H4": 1.1, "C1–P5": 1.84}, "bader_charge_e": -0.14, "bader_charges_e": {"C1": -0.46, "H2": 0.04, "H3": 0.04, "H4": 0.04, "P5": 0.18}, "work_function_eV": {"clean": 5.02, "with_it": 4.36}, "d_band_centre_of_the_bonded_atoms_when_clean_eV": -2.44, "largest_move_of_a_slab_atom_Å": 0.14, "wavenumbers_cm-1": "71 81 92 210 222 256 694 817 820 1246 1397 1399 2951 3039 3040", "poses_and_their_eV_above_it_on_the_structures_mesh": [["P to 3 Cu", 0.0], ["P to 3 Cu", 0.05]], "structure_Å": "C1 0.00 0.00 3.39; H2 0.90 -0.52 3.75; H3 -0.89 -0.52 3.76; H4 0.00 1.03 3.76; P5 -0.01 0.01 1.55; Cu(s) -0.04 -1.59 0.04; Cu(s) -1.41 0.82 0.06; Cu(s) 1.36 0.84 0.04"}, "run_times": ["a search for a fragment's poses with the learned potential PET-MAD (69 atoms): 288 s on 16 vCPUs (Intel Xeon).", "relaxations with a learned potential, and not DFT (69 atoms): 10 s on one shared H100.", "rev-vdW-DF2 relaxation of a slab, 4 runs (64 to 69 atoms): 33 to 519 s each on 16 vCPUs (AMD EPYC, Intel Xeon).", "rev-vdW-DF2 single point on a slab, with a search for lower electronic states, 3 runs (64 to 69 atoms): 61 to 487 s each on 16 vCPUs (AMD EPYC, Intel Xeon).", "r²SCAN+rVV10 single point on a slab, with a search for lower electronic states, 2 runs (64 to 69 atoms): 156 to 545 s each on 16 vCPUs (AMD EPYC, Intel Xeon).", "optB88-vdW single point on a slab, with a search for lower electronic states, 2 runs (64 to 69 atoms): 51 to 87 s each on 16 vCPUs (AMD EPYC, Intel Xeon).", "RPBE single point on a slab, with a search for lower electronic states, 2 runs (64 to 69 atoms): 42 to 86 s each on 16 vCPUs (AMD EPYC).", "rev-vdW-DF2 force constants of an adsorbate by finite differences in the DFT code (69 atoms): 417 s on 16 vCPUs (AMD EPYC)."]}